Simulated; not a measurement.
{"formula": "CsRb3Hg2Pb2", "space_group": "Pm", "property": "refractive index and optical absorption", "method": {"name": "r²SCAN by independent particles, moved to HSE06's gap, without excitons, local fields, phonons or spin–orbit coupling", "program": "dft", "known_error": "In our tests on 54 crystals with direct gaps over 1.2 eV, it missed the refractive index measured below the gap by 3% on average, while Abbe numbers were about a quarter too high, and absorption near the edge was often only half the measured."}, "notes": ["If p, d or f levels of Hg and Pb form a band edge, spin–orbit coupling mixes them, which can brighten a weak or forbidden transition, though not one that parity forbids, and can shrink the spread between polarisations.", "The remaining notes are on the crystal's structure and ground state.", "Without spin–orbit coupling, the gap in r²SCAN of a compound of Pb, Bi or Po can be far wider than the real one, as it is in PbTe and Bi₂Te₃."], "caution": "Some of these results are doubtful; see the notes after them.", "structure": {"cell": {"a": 7.101, "b": 7.13, "c": 7.357, "beta": 107.82}, "sites": [["Cs", "1a", 0, 0, 0], ["Rb", "1a", 0.3387, 0, 0.6661], ["Rb", "1b", 0.0308, 0.5, 0.3273], ["Rb", "1b", 0.6843, 0.5, 0.6567], ["Hg", "2c", 0.5206, 0.2505, 0.1592], ["Pb", "1a", 0.7642, 0, 0.4364], ["Pb", "1b", 0.2582, 0.5, 0.8953]], "relaxed_in": "r²SCAN", "starting_structure": "a calculated one from the Open Quantum Materials Database"}, "values": {"refractive_index_at_long_wavelengths": 3.7, "electronic_permittivity": 13.7, "refractive_index_at_589_nm": 2.59, "refractive_index_at_589_nm_by_polarisation": {"along b": 2.75, "at 54° from c": 3.07, "at 36° from a": 2.02}, "birefringence_at_long_wavelengths": 0.89, "birefringence_at_589_nm": 1.044, "abbe_number": null, "onset_of_direct_absorption_at_1_per_μm_eV": 0.67, "onset_above_band_gap_eV": 0.18, "onset_of_direct_absorption_at_10_per_μm_eV": 1.32, "direct_absorption_at_589_nm_per_μm": 80, "efficiency_of_an_ideal_solar_cell_0.5_μm_thick_by_direct_absorption_percent": 13.0}, "ground_state": {"method": "r²SCAN", "program": "dft", "energy_above_hull_meV_per_atom": 10, "magnetic_order": "none"}, "notes_on_the_results": {"notes": ["Every transition is moved up by 0.11 eV, which makes the least direct gap 0.58 eV, as in HSE06. The band gap in HSE06 is 0.50 eV, and without phonons nothing is absorbed between the two.", "The transition across r²SCAN's least direct gap, at Γ, is weak: its Kane energy 2|p|²/m is 0.27 eV, as a mean over polarisations. The first transition at that point whose mean Kane energy is 1 eV or more lies 0.89 eV higher.", "Some polarisation reaches 1 per μm at 0.59 eV, and at 0.94 eV all of them do, a spread of 0.35 eV. The first polarisation lies at 27° from c and the last along b, 90° apart.", "Up to 8 eV, the mean ε₂, smoothed by 0.1 eV, has peaks of 27 at 1.9 eV, 3.5 at 4.9 eV and 3.9 at 5.6 eV.", "Light of 589 nm lies above the direct gap, so the index there is the real part of a complex one, which we haven't tested and which can change fast with the wavelength. The mean index doesn't rise from 656 nm to 486, where it is 4.15 and 1.46, so it has no Abbe number.", "Sunlight (AM1.5G) offers 66.8 mA/cm² above the band gap of 0.50 eV, of which a film 500 nm thick on a mirror, with no reflection at its front, absorbs 59.8 by direct transitions. With only the radiative loss of a perfect absorber with that gap, a film's efficiency would be 13.0%.", "Spin–orbit coupling, which is left out, widens the least direct gap by 0.06 eV, and may move the onsets by as much.", "The onsets share the error of HSE06's gap. In our tests on 27 semiconductors to which it gave under 1 eV, HSE06 missed the measured gap by 0.2 eV on average."]}, "run_times": {"this_property": ["HSE06 single point with band energies (8 atoms, 40 k-points, bands at 5 k-points): 28 s on 16 vCPUs (Intel Xeon).", "r²SCAN single point with independent-particle optics (8 atoms, 90 k-points, 111 bands, k·p interpolation between the k-points): 3.8 min on 4 vCPUs (Intel Xeon).", "r²SCAN single point with independent-particle optics (8 atoms, 90 k-points, 1 k-point for the optics, 12 empty bands): 58 s on 4 vCPUs (Intel Xeon).", "Together these used 27 vCPU-minutes."]}}